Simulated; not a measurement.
{"material": "amorphous Al₆₂Si₂₈Zr₁₀ oxide", "nominal_atomic_percent": {"Al": 23.05, "O": 62.83, "Si": 10.41, "Zr": 3.72}, "how_its_cells_were_made": "The learned potential PET-MAD-S 1.6 cooled 6 melts of about 100 atoms (starting temperature 3400 to 4200 K) at 75 to 93 K/ps, with its pressure corrected to DFT's, to 45% of their starting temperature, and then to 300 K in a few ps. VASP, in r²SCAN+rVV10 without spin, then relaxed each glass's atoms and volume at 0 K. Springs kept the hot anions from pairing. So fast a quench leaves more disorder than a real glass has, and the composition may really crystallise or unmix.", "cells": 6, "density": {"method": "The volume that VASP's r²SCAN+rVV10 gave after the learned potential's quench.", "known_error": "It was 4% from the measured density (root mean square) in 45 oxide glasses and dense films.", "g_per_cm3": 3.16}, "thermal_conductivity": {"method": "Calculated by the harmonic theory of Allen and Feldman, in r²SCAN+rVV10 without spin, by our plane-wave PAW DFT code. That relaxed each cell's atoms again at its volume, to 0.003 eV/Å, and found its force constants by perturbation theory, at 500 eV and Γ. They were interpolated to 4×4×4 wavevectors, with the long-ranged forces of the Born charges. A mode's diffusivity sums its couplings to the others by the heat flux, and we gave that sum's delta function a Gaussian's standard deviation of 1.4 to 1.6 meV, which is four spacings of the lower half of the modes. The modes have Bose–Einstein statistics, and the structure is frozen at every temperature. Anharmonicity, the long free paths of sound waves, any electrons' heat and a film's interfaces are left out.", "known_error": "It usually reads low, and it failed its check on films. For about 55 bulk oxide glasses at room temperature, it gave a median 0.8 of the measured value, and 0.65 to 1.1 for eight in ten. About a quarter of those were measured as diffusivities, which we multiplied by our own heat capacities. For 19 oxide and nitride films the median was 0.8 too, but that range was 0.5 to 1.6, and it predicted the changes between one laboratory's films no better than assuming none. In–Zn and In–Ga–Zn oxides read 0.45 to 0.75, and no oxide of Hf or Zr could be checked. Other temperatures are nearly unchecked, and the cold values can be much lower still, as Si₃N₄'s was at 100 K.", "numerical_tests": "In tests on three to fourteen oxide cells each, other k-points, a higher cutoff or HSE06 moved the value at 300 K by under 2%. Twice the atoms moved Al₂O₃'s by 2%, and SiO₂'s by −1 ± 8%. VASP's force constants, with our own sum, agreed within 3% in two cells.", "at_300_k_w_per_m_k": 1.12, "its_standard_error_over_the_cells": 0.03, "by_cell_at_300_k_w_per_m_k": {"1": 1.15, "2": 1.17, "3": 1.2, "4": 1.13, "5": 1.02, "6": 1.03}, "thermal_diffusivity_at_300_k_mm2_per_s": 0.5, "by_temperature_w_per_m_k": {"100 K": 0.472, "150 K": 0.711, "200 K": 0.89, "250 K": 1.02, "300 K": 1.12, "400 K": 1.24, "500 K": 1.32, "600 K": 1.36}}, "minimum_thermal_conductivity": {"method": "Cahill and Pohl's formula, for comparison, with the speeds of sound from Voigt's averages of VASP's r²SCAN+rVV10 elastic constants. For those a learned potential proposed how the ions follow a strain.", "known_error": "For about 75 oxides and nitrides, the value at 300 K was a median 1.0 times the measured one, and 0.7 to 1.6 for eight in ten. Such cells' Young's moduli average about a fifth under the measured ones, so the speeds are probably a tenth low.", "longitudinal_and_transverse_speeds_km_per_s": [6.73, 3.75], "at_300_k_w_per_m_k": 1.2, "at_high_temperature_w_per_m_k": 1.5}, "thermodynamics": {"method": "Our harmonic sums over the same r²SCAN+rVV10 modes of our DFT code, at constant volume.", "known_error": "They weren't checked against measurements. They leave out anharmonicity, expansion, the glass transition and the configurational entropy.", "heat_capacity_j_per_g_k": {"100 K": 0.226, "150 K": 0.379, "200 K": 0.511, "250 K": 0.619, "300 K": 0.706, "400 K": 0.83, "500 K": 0.908, "600 K": 0.959}, "vibrational_entropy_at_300_k_j_per_k_and_mole_of_atoms": 14.0, "zero_point_energy_mev_per_atom": 92.7}, "vibrations": {"method": "Our sums over the same harmonic r²SCAN+rVV10 modes and Allen–Feldman diffusivities of our DFT code, with the cells pooled. A participation ratio is 1 where all atoms share a mode's energy equally.", "known_error": "They weren't checked against measurements. In four cells of various glasses, VASP's wavenumbers agreed within about 5 cm⁻¹ (root mean square). So small a cell describes the lowest band poorly, and overstates a localised mode's participation ratio.", "columns": ["per cent of the modes", "their mean diffusivity in mm²/s", "per cent of the conductivity at 300 K", "their mean participation ratio at Γ", "per cent of the infrared intensity at Γ, by the Born charges of every cell"], "by_wavenumber_per_cm": {"0 to 100": [3.6, 1.02, 11.5, 0.32, 0.4], "100 to 200": [12.0, 0.663, 23.7, 0.44, 1.9], "200 to 300": [14.4, 0.555, 22.1, 0.47, 4.7], "300 to 400": [14.0, 0.483, 16.8, 0.48, 8.6], "400 to 500": [12.0, 0.431, 11.2, 0.46, 11.5], "500 to 600": [10.3, 0.352, 6.6, 0.39, 12.1], "600 to 700": [8.7, 0.302, 3.9, 0.33, 12.2], "700 to 800": [7.5, 0.232, 2.1, 0.23, 12.5], "800 to 900": [5.7, 0.188, 1.0, 0.16, 12.2], "900 to 1000": [5.5, 0.167, 0.6, 0.12, 9.5], "1000 to 1100": [4.3, 0.166, 0.4, 0.09, 9.4], "1100 to 1200": [2.0, 0.159, 0.1, 0.05, 4.6], "1200 to 1300": [0.2, 0.068, 0.0, 0.02, 0.5]}}, "dielectric_response": {"method": "Perturbation theory in r²SCAN+rVV10 by our DFT code, on a shifted 2×2×2 mesh, with the ions' part from the harmonic modes at Γ. One soft mode can dominate that part in a cell, so these are medians over every cell.", "known_error": "These weren't themselves checked against measurements. In 356 oxide cells both constants were a median 2% above those of a method in VASP, whose static constant erred by about 25% against measured oxides. That one was 1.6 to 1.8 times too high for five of nine films with much La or Zr, and only 0.4 to 0.6 of the four highest measured constants, those of Nb₂O₅, SrTa₂O₆, LaLuO₃ and a bismuth borate.", "electronic_dielectric_constant": 2.8, "static_dielectric_constant": 8.34, "mean_born_charges_e": {"Al": 2.82, "O": -1.83, "Si": 3.22, "Zr": 4.42}}, "run_times": ["r²SCAN+rVV10 relaxation, perturbation theory with a field and Allen–Feldman sums in our DFT code, 6 runs (97 to 102 atoms): 344 to 509 s each on 16 vCPUs (AMD EPYC)."]}